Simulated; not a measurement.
{"formula": "BaLa2WO7", "space_group": "P2_1/c", "property": "refractive index and optical absorption", "method": {"name": "r²SCAN by independent particles, moved to HSE06's gap, without excitons, local fields, phonons or spin–orbit coupling", "program": "dft", "known_error": "In our tests on 54 crystals with direct gaps over 1.2 eV, it missed the refractive index measured below the gap by 3% on average, while Abbe numbers were about a quarter too high, and absorption near the edge was often only half the measured."}, "notes": ["If p, d or f levels of W form a band edge, spin–orbit coupling mixes them, which can brighten a weak or forbidden transition, though not one that parity forbids, and can shrink the spread between polarisations. r²SCAN misplaces the f levels of La, so the transitions from or to them are unreliable.", "The onsets share the error of HSE06's gap. In our tests on 35 oxides of early transition metals to which it gave over 4 eV, HSE06's gap was always wider than the measured one, mostly an edge of absorption, by 1.0 eV on average.", "Coordinates of k are in the reciprocal axes of the conventional cell.", "The remaining notes are on the crystal's structure and ground state.", "In a wide-gap oxide of Ti, V, Nb, Ta, Mo or W, the gap in r²SCAN is typically 0 to 15% below the measured edge of absorption, by our tests."], "values": {"refractive_index_at_long_wavelengths": 2.12, "electronic_permittivity": 4.5, "refractive_index_at_589_nm": 2.18, "refractive_index_at_589_nm_by_polarisation": {"along b": 2.16, "at 39° from a": 2.17, "at 24° from c": 2.19}, "birefringence_at_long_wavelengths": 0.024, "birefringence_at_589_nm": 0.028, "abbe_number": 28, "onset_of_direct_absorption_at_1_per_μm_eV": 4.61, "onset_above_band_gap_eV": 0.17, "onset_of_direct_absorption_at_10_per_μm_eV": 4.87, "direct_absorption_at_589_nm_per_μm": 0, "efficiency_of_an_ideal_solar_cell_0.5_μm_thick_by_direct_absorption_percent": 0.0}, "structure": {"cell": {"a": 8.906, "b": 5.84, "c": 12.882, "beta": 105.07}, "sites": [["Ba", "4e", 0.0177, 0.0173, 0.3654], ["La", "4e", 0.3042, 0.5127, 0.4162], ["La", "4e", 0.4332, 0.0176, 0.6319], ["W", "4e", 0.2182, 0.0264, 0.1616], ["O", "4e", 0.0045, 0.0262, 0.1572], ["O", "4e", 0.1932, 0.2383, 0.0418], ["O", "4e", 0.2051, 0.7306, 0.5692], ["O", "4e", 0.2423, 0.1891, 0.7479], ["O", "4e", 0.2649, 0.6458, 0.7927], ["O", "4e", 0.4425, 0.047, 0.1784], ["O", "4e", 0.4948, 0.2381, 0.4901]], "relaxed_in": "r²SCAN", "starting_structure": "a calculated one from the Materials Project"}, "ground_state": {"method": "r²SCAN", "program": "dft", "energy_above_hull_meV_per_atom": 0, "magnetic_order": "none"}, "notes_on_the_results": {"notes": ["Every transition is moved up by 1.01 eV, which makes the least direct gap 4.46 eV, as in HSE06. The band gap in HSE06 is 4.44 eV, and without phonons nothing is absorbed between the two.", "The transition across r²SCAN's least direct gap, at a point near k = (0.4, 0, 0.16), is weak: its Kane energy 2|p|²/m is 0.02 eV, as a mean over polarisations. The first transition at that point whose mean Kane energy is 1 eV or more lies 0.92 eV higher.", "Some polarisation reaches 1 per μm at 4.56 eV, and at 4.67 eV all of them do, a spread of 0.11 eV. The first polarisation lies at 27° from c and the last at 47° from a, 85° apart.", "Up to 11 eV, the mean ε₂, smoothed, has peaks of 5.6 at 6.1 eV, 4.2 at 7.2 eV and 5.9 at 10.4 eV.", "Spin–orbit coupling, which is left out, narrows the band gap by 0.05 eV, but hardly changes the least direct one."]}, "run_times": {"this_property": ["HSE06 single point with band energies (44 atoms, 12 k-points, bands at 8 k-points): 59 s on 32 vCPUs (AMD EPYC).", "r²SCAN single point with independent-particle optics, 2 runs (44 atoms, 32 k-points): 43 s (1 k-point for the optics, 206 empty bands) and 18 min (272 empty bands) on 16 vCPUs (AMD EPYC).", "Together these used 5.4 vCPU-hours."]}}